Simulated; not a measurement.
{"formula": "Mn2Al3", "space_group": "P4_132", "property": "dilute substitutional solute", "of": {"solute": "Pd"}, "method": {"name": "r²SCAN supercell, relaxed in a fixed cell and corrected for its strain", "program": "dft", "known_error": "In pure non-magnetic metals, plain r²SCAN missed 22 measured heats of solution by 0.13 eV on average and up to 0.5, 32 changes of volume by 0.6 Å³ and up to 3.8, with transition metals' the worst, and 18 bindings with a vacancy by 0.07 eV and up to 0.2, and all three heats at saturation were 0.3 to 0.7 eV too high; no compound was checked; no magnet was checked in this functional."}, "notes": ["One atom of Pd took the place of one of Al or Mn in an antiferromagnetic supercell of 80 atoms that repeats every 11.3 Å, and the atoms were relaxed in the fixed cell. Each of six unlike sites was calculated.", "The remaining notes are on the crystal's structure and ground state.", "r²SCAN can give a metal moments that are too large, or that the real one lacks, and can choose the wrong order."], "caution": "The crystal's structure or ground state is in some doubt; see the notes after the results.", "structure": {"cell": {"a": 6.538}, "sites": [["Mn", "8c", 0.0638, 0.0638, 0.0638], ["Al", "12d", 0.125, 0.2011, 0.4511]], "relaxed_in": "r²SCAN", "starting_structure": "a calculated one from the Materials Project"}, "values": {"replaces": "Al", "heat_of_solution_from_its_element_eV": -1.35, "chemical_potential_of_the_replaced_atom_for_that_heat_from_its_element_eV": -0.16, "heat_of_solution_at_saturation_eV": 0.43, "change_of_volume_Å3_per_solute_atom": 0.1}, "ground_state": {"method": "r²SCAN", "program": "dft", "energy_above_hull_meV_per_atom": 92, "magnetic_order": "antiferromagnetic"}, "notes_on_the_results": {"notes": ["Its heat of solution on Al is −1.35 eV, counted from fcc Pd (space group Fm-3m, ferromagnetic in r²SCAN, unlike the real metal; the moments lower that metal by about 10 meV per Pd atom), so dissolving it gives off heat. By these energies the host lies above a mixture of other phases, and so can't grow in equilibrium. The conditions that those would set stand in for its growth, with a chemical potential, counted from the element at 0 K, of −0.16 eV for Al. The heat would be −1.26 eV on Al, −1.24 eV on Al, −1.17 eV on Al, −1.08 eV on Mn and −1.05 eV on Mn. At saturation the heat on Al is 0.43 eV, with chemical potentials, counted from the elements at 0 K, of −1.77 eV for Pd and −0.16 eV for Al, in equilibrium with solid Mn₃Al₅ from Alexandria, solid MnAl from the Materials Project and solid Pd₂Al₃ from the Materials Project. That heat depends on how stable solid Mn₃Al₅ really is, for which only a predicted structure was used. The higher the heat at saturation, the less dissolves. The host lies 92 meV per atom above its competing phases of other formulas, and is taken as level with them for the chemical potentials, which is a convention: setting them by the host and some of those phases could move a heat by many times that much.", "With the Pd on Al, relaxing moves the nearest atoms: 6 Mn by 0.06 Å outwards on average; 6 Al by 0.08 Å inwards on average. The Pd ends 0.02 Å off the site, and as nearest neighbours has 6 Al at 2.67 Å and 6 Mn at 2.72 to 2.82 Å. By the cell's stress and the host's bulk modulus, each atom of Pd would hardly change the crystal's volume, by 0.1 Å³. The Pd has next to no moment.", "On Al the Pd would change the volume by −0.3 Å³, and has 6 Al at 2.63 to 2.70 Å and 6 Mn at 2.71 to 2.86 Å. On Al it would change the volume by −0.3 Å³, and has 6 Al at 2.64 to 2.73 Å and 6 Mn at 2.74 to 2.86 Å. On Al it would change the volume by +0.1 Å³, and has 6 Al at 2.63 to 2.68 Å and 6 Mn at 2.74 to 2.84 Å. On Mn it would change the volume by +7.8 Å³, and has 9 Al at 2.54 to 2.91 Å and 3 Mn at 2.57 Å.", "No site between the atoms was calculated. Each cell was relaxed again after the Pd had been pushed 0.3 Å off its place, so that no symmetry could hold it. That gained no more than 0.02 eV. A lower form may still have been missed. Zero-point motion and the entropy of vibrations are left out.", "The remaining notes are on the crystal's structure and ground state.", "In its magnetic order, a distortion strains the crystal by up to 0.9% and shifts atoms by up to 0.04 Å, which is averaged out in the structure that is given."]}, "run_times": {"this_property": ["Choice of a supercell: 1 s on 16 vCPUs (Intel Xeon).", "r²SCAN single point (40 atoms, 250 k-points, spin-polarised): 69 s on 16 vCPUs (AMD EPYC).", "r²SCAN single point, 20 runs (spin-polarised): from 49 s (40 atoms, 250 k-points) to 9.4 min (80 atoms, 5×5×5 k-mesh) on 16 vCPUs (AMD EPYC), summing to 70 min.", "r²SCAN relaxation in a fixed cell, 18 runs (80 atoms, 16 k-points, spin-polarised): from 94 s (4 steps) to 2.8 min (5 steps) on 16 vCPUs (AMD EPYC), summing to 38 min.", "Together these used 29 vCPU-hours.", "Its runs, timed or not, include those on the perfect crystal, but not any shared ones behind its elements' energies and its competing phases."]}}